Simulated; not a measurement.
{"formula": "V4Mn5Al", "space_group": "P4/mmm", "property": "orbital make-up of the electronic states", "method": {"name": "r²SCAN, with Löwdin's projections of the states", "program": "our DFT code", "known_error": "In our tests on 61 crystals, our DFT code and VASP agreed within 0.05 eV on a centre and 1 point on a share nine times in ten, but another choice of orbitals often changes a share by 10 to 60% of itself, and typically moves a centre by 0.1 eV, or by 0.3 for an early metal's d and 0.7 for a metal's p."}, "notes": ["Our DFT code projects the states on free atoms' orbitals, made orthogonal by Löwdin's method, and our own script averages over energy, so counts and shares are approximate.", "A shell's centre is the mean energy of the middle 80% of its filled states, over all its element's atoms, and its marks are the means around their 10% and 90% points. Its count includes its share of the bonds, so a formally empty shell has one too.", "Energies are from the Fermi level, and states are counted down to −12 eV, or −17 for V 3d and Al 3p. A shell may have gaps between its marks, so its centre is a mean and needn't be a level. Weight in a distant band can pull a mark far out, and the centre too.", "Densities of states are of both spins, and are converged to about 5%, except beside narrow peaks and in dips. Those at the Fermi level are averaged over about 0.1 eV, so beside a steep edge they take in its tail.", "The rest of the states lies in shells that aren't named, such as most elements' outer s, or in no orbital, as between the atoms. Most metals' empty p shells aren't projected on, so their neighbours' counts and shares take in part of that weight.", "The remaining notes are on the crystal's structure and ground state.", "r²SCAN can give a metal moments that are too large, or that the real one lacks, and can choose the wrong order.", "r²SCAN's large moments on V or Mn made several metals' volumes over 5% too large in our tests."], "values": {"filled_shells": {"V 3d": {"electrons_per_atom": 3.9, "centre_eV": -1.86, "lower_mark_eV": -3.6, "upper_mark_eV": -0.6}, "Mn 3d": {"electrons_per_atom": 5.8, "centre_eV": -2.54, "lower_mark_eV": -3.8, "upper_mark_eV": -1.0}, "Al 3p": {"electrons_per_atom": 2.7, "centre_eV": -3.57, "lower_mark_eV": -7.0, "upper_mark_eV": -0.9}}, "states_at_the_fermi_level_per_eV_per_atom": 0.49, "mean_states_per_eV_per_atom_in_ranges_from_the_fermi_level": {"−1.5 to 0 eV": 0.91, "−0.3 to 0 eV": 0.61, "0 to 0.3 eV": 0.39, "0 to 1.5 eV": 0.67}, "shares_at_the_fermi_level_percent": {"V 3d": 41, "Mn 3d": 35, "Al 3p": 4, "the rest": 19}, "states_at_the_fermi_level_per_eV_per_atom_of_its_element": {"V 3d": 0.51, "Mn 3d": 0.35, "Al 3p": 0.21}}, "structure": {"cell": {"a": 3.021, "c": 14.885}, "sites": [["V", "2g", 0, 0, 0.1007], ["V", "2g", 0, 0, 0.3029], ["Mn", "1c", 0.5, 0.5, 0], ["Mn", "2h", 0.5, 0.5, 0.1992], ["Mn", "2h", 0.5, 0.5, 0.3954], ["Al", "1b", 0, 0, 0.5]], "relaxed_in": "r²SCAN", "starting_structure": "a calculated one from the Alexandria database"}, "ground_state": {"method": "r²SCAN", "program": "our DFT code", "energy_above_hull_meV_per_atom": 26, "magnetic_order": "ferrimagnetic"}, "notes_on_the_results": {"notes": ["Within 1.5 eV of the Fermi level the density of states, per eV and atom and averaged over about 0.1 eV, is highest (1.48) at the upper end of that range. Within 1.5 eV of the Fermi level it is lowest (0.31) at +0.35 eV."]}, "run_times": {"this_property": ["Our DFT code, r²SCAN single point with density of states (10 atoms, 432 k-points, 2,420-point k-mesh for the density of states, spin-polarised): 43 s on 16 vCPUs (AMD EPYC)."]}}